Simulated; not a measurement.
{"formula": "CsAuBr3", "space_group": "I4/mmm", "property": "relaxed structure and ground state", "method": {"name": "PBE0", "program": "dft", "in_general": "The crystal is relaxed with density functional theory in a plane-wave PAW code, using PBE0, a hybrid functional with a quarter of exact exchange, with spin. DFT starts from a learned potential's guess (PET-MAD or PET-OMat) where that lies near the starting structure, and from the starting structure too where the guess goes far. A few collinear magnetic orders are tried wherever a moment survives, and the relaxation keeps the starting symmetry unless such an order lowers it. All this is at 0 K, for perfectly ordered crystals, without zero-point energy, spin–orbit coupling, a Hubbard U or long-range dispersion forces. Here r²SCAN relaxes each crystal first and searches its magnetic orders. PBE0 then relaxes it again on a coarser k-mesh, and its energy is corrected to the usual mesh by the change that r²SCAN shows between the two. In HSE06, where we tested it, that leaves an error of about 2 meV per atom in an insulator, and up to 20 in a metal. Where both functionals give a crystal no moments and a gap of over 0.15 eV, and r²SCAN shows that the coarser mesh displaces its structure, that is corrected in the same way."}, "values": {"volume_Å3_per_atom": 37.13, "density_g_per_cm3": 5.09, "formation_energy_eV_per_atom": -0.992, "band_gap_eV": 2.22, "least_direct_gap_eV": 2.23, "magnetic_order": "none"}, "structure": {"cell": {"a": 7.964, "c": 11.709}, "sites": [["Cs", "4d", 0, 0.5, 0.25], ["Au", "2a", 0, 0, 0], ["Au", "2b", 0, 0, 0.5], ["Br", "4e", 0, 0, 0.2069], ["Br", "8h", 0.282, 0.282, 0]], "relaxed_in": "PBE0", "starting_structure": "a calculated one from the Materials Project", "before_relaxation": {"space_group": "I4/mmm", "cell": {"a": 7.81, "c": 11.461}, "sites": [["Cs", "4d", 0, 0.5, 0.25], ["Au", "2a", 0, 0, 0], ["Au", "2b", 0, 0, 0.5], ["Br", "4e", 0, 0, 0.2131], ["Br", "8h", 0.2746, 0.2746, 0]]}}, "notes_on_the_results": {"notes": ["Relaxed CsAuBr₃: space group I4/mmm, 10 atoms in the primitive cell, 37.13 Å³ per atom, 5.09 g/cm³", "Neighbours: Cs has 12 Br (4 at 4.01 and 8 at 4.08 Å) [distorted CsBr₁₂ cuboctahedron]. Au1 has 6 Br (2 at 2.42 and 4 at 3.18 Å, the nearest two 180° apart). Au2 has 6 Br (4 at 2.46 and 2 at 3.43 Å) [AuBr₄ square]. Br1 has 2 Au at 2.42 and 3.43 Å (180° apart) and 4 Cs at 4.01 Å. Br2 has 2 Au at 2.46 and 3.18 Å (180° apart) and 4 Cs at 4.08 Å.", "Formation energy: −0.992 eV per atom, from bcc Cs (space group Im-3m), fcc Au (space group Fm-3m) and solid Br₂ (space group Cmce).", "Magnetism: no moments.", "r²SCAN had relaxed the crystal to 34.99 Å³ per atom.", "Band gap (PBE0): 2.22 eV, indirect, from a point near k = (0.43, 0, 0) to the zone-boundary point k = (0.5, 0, 0.5). At their nearest, the two edges' k-points lie 0.27 Å⁻¹ apart. The least direct gap is 2.23 eV, at a point near k = (0.47, 0, 0). On this structure r²SCAN's gap is 1.13 eV, from a point near k = (0.43, 0, 0) to a point near k = (0.5, 0, 0), and its least direct gap is 1.14 eV. Here k is in the reciprocal axes of the conventional cell."]}, "run_times": {"this_calculation": ["r²SCAN single point, 4 runs (10 atoms): from 5 s (3×3×3 k-mesh) to 10 s (5×5×5 k-mesh) on 4 vCPUs (AMD EPYC), summing to 30 s.", "r²SCAN relaxation (10 atoms, 3×3×3 k-mesh, 4 steps): 10 s on 4 vCPUs (AMD EPYC).", "PBE0 relaxation (10 atoms, 3×3×3 k-mesh, 5 steps): 33 s on 16 vCPUs (AMD EPYC).", "r²SCAN single point with band energies, 4 runs (10 atoms, 3×3×3 k-mesh): from 7 s (bands at 12 k-points) to 10 s (bands at 30 k-points) on 4 vCPUs (AMD EPYC), summing to 35 s.", "PBE0 single point with band energies (10 atoms, 75 k-points, bands at 4 k-points): 46 s on 16 vCPUs (AMD EPYC).", "Together these used 26 vCPU-minutes."]}}